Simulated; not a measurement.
{"formula": "La4AuGe3", "space_group": "Pmm2", "property": "plasma frequency and Fermi velocity", "method": {"name": "r²SCAN", "program": "The DFT code and BoltzTraP2 26.3.1", "known_error": "In our tests on 28 metals, its plasma frequencies missed the measured ones by 13% in the median and were mostly too high, most of all in the magnets Fe and FeSn, at 1.7 and 2.6 times the measured."}, "notes": ["BoltzTraP2 interpolated the bands from 1089 irreducible k-points. The sums over the Fermi surface are at 300 K, without spin–orbit coupling. The plasma frequency is Drude's, unscreened. All electrons are taken to have one mean free path λ, which isn't calculated. Correlations that make electrons heavier are left out.", "These are the figures of the magnetic order that is given, and can change much with that order.", "The remaining notes are on the crystal's structure and ground state.", "r²SCAN can give a metal moments that are too large, or that the real one lacks, and can choose the wrong order."], "caution": "The crystal's structure or ground state is in some doubt; see the notes after the results.", "structure": {"cell": {"a": 4.298, "b": 4.442, "c": 11.536}, "sites": [["La", "1a", 0, 0, 0], ["La", "1b", 0, 0.5, 0.4952], ["La", "1c", 0.5, 0, 0.2769], ["La", "1d", 0.5, 0.5, 0.7731], ["Au", "1a", 0, 0, 0.7169], ["Ge", "1b", 0, 0.5, 0.214], ["Ge", "1c", 0.5, 0, 0.5595], ["Ge", "1d", 0.5, 0.5, 0.0594]], "relaxed_in": "r²SCAN", "starting_structure": "a calculated one from the Alexandria database"}, "values": {"plasma_frequency_eV": 1.9, "rms_fermi_velocity_1e5_m_per_s": 2.77, "resistivity_times_mean_free_path_1e-16_ohm_m2": 41.1, "lowest_plasma_frequency_eV": 1.29, "highest_plasma_frequency_eV": 2.41, "resistivity_times_mean_free_path_along_best_axis_1e-16_ohm_m2": 28.5, "resistivity_times_mean_free_path_along_worst_axis_1e-16_ohm_m2": 70.7, "spin_polarisation_of_current_percent": 6}, "ground_state": {"method": "r²SCAN", "program": "dft", "energy_above_hull_meV_per_atom": 66, "magnetic_order": "ferromagnetic", "kind_of_order_is_decided_in_this_method": false}, "notes_on_the_results": {"notes": ["The plasma frequency is 2.41 eV along a, 1.83 along b and 1.29 along c, with a root mean square of 1.90.", "The resistivity times λ is 28.5 × 10⁻¹⁶ Ω m² along a, 42.0 along b and 70.7 along c, with a harmonic mean of 41.1.", "The mean plasma frequency is 1.38 eV for the majority spin and 1.30 eV for the minority spin, which add in squares. In these sums the two spins have 0.26 and 0.24 states per eV and atom, with root-mean-square velocities of 2.80 and 2.73 × 10⁵ m/s. With one relaxation time, the current's spin polarisation is 6%, in favour of the majority spin.", "The remaining notes are on the crystal's structure and ground state.", "The magnetic order is undecided, since a rougher run with opposed spins, which are slight within the atomic spheres, ended near or below parallel spins and wasn't followed up."]}, "run_times": {"this_property": ["r²SCAN single point with band energies, 8 runs (8 atoms, 384 k-points, spin-polarised): from 47 s (bands at 168 k-points) to 81 s (bands at 545 k-points) on 16 vCPUs (AMD EPYC), summing to 8.9 min.", "BoltzTraP2, band interpolation and Boltzmann transport, 4 runs (8 atoms, 14 bands): from 3 s (72 irreducible k-points) to 9 s (1,089 irreducible k-points) on 4 vCPUs (Intel Xeon), summing to 19 s.", "Together these used 2.4 vCPU-hours."]}}